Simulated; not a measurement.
{"material": "amorphous SiO₂/largely crystalline HfO₂ with an oxide layer of 75% B and 25% Ba", "family": "dipole layers between amorphous silica and largely crystalline hafnia", "design": {"dopant": "B", "codopant": "Ba", "share": 25}, "added_cations_1e14_per_cm2": {"B": 5.44, "Ba": 1.81}, "method": "Learned potentials made this structure. NEP89 quenched the two films, and PET-MAD relaxed them, and then, with every mass set to 25 u, melted the middle of the stack at 5000 K, held it at 3200 K for 4.5 ps, cooled it to 1400 K in 9 ps and then to 100 K, and relaxed it. r²SCAN at 500 eV (PAW, Γ point, dipole correction) then relaxed it for up to 12 steps, towards 0.12 eV/Å. Atoms tagged 0 stayed where the potentials put them, and those tagged 2 moved as one body. The undoped stacks' and crystalline oxides' values were calculated beforehand in the DFT code, with the same PAW files. A threshold shift is the vacuum step of a blank, which is the same stack with a layer of HfO₂, less this stack's.", "check_against_measurements": "This method missed its check: for six elements, differences between mean shifts were 0.32 V off, where 0.25 was allowed and predicting no change gives 0.44. That supports a large change's direction, and not its size. The other quantities are unchecked. No measured shift was compared for B. No measured shift was compared for Ba.", "limits": "There is no silicon channel, gate metal or fixed charge, and the layer was put at the interface by hand. The potentials have no explicit long-range electrostatics. PET-MAD's energies favour large dipoles more than r²SCAN's do, so it probably exaggerates differences between layers. The slab's free faces can set its gap. The melt's height is fixed by an assumed volume for each oxide, which the added thickness mostly repeats.", "note": "This is one small glass. Its step scatters from glass to glass by 0.6 to 1.2 V, depending on the layer, so only the mean of many is a prediction. A state's shares are as the DFT code divides it among the atoms, and another division would give other shares.", "zero_of_the_shifts": "The blank only adds HfO₂ to HfO₂, which should shift nothing, yet its vacuum step lies 0.26 ± 0.05 V from that of the stack with no layer, for an unknown cause. So the zero of these shifts is unsure by about that much, and those from the blank were mostly more negative than the measured ones.", "threshold_shift_of_all_cells_V": {"mean": -0.662, "standard_error": 0.083, "cells": 128, "mean_from_the_stack_with_no_layer": -0.397}, "r2SCAN": {"vacuum_step_hafnia_less_silica_eV": -2.187, "slab_gap_eV": 3.931, "highest_filled_state_shares": {"O": 0.93, "Si": 0.01, "Hf": 0.02, "B": 0.02, "Ba": 0.02}, "lowest_empty_state_shares": {"O": 0.38, "Si": 0.0, "Hf": 0.62, "B": 0.0, "Ba": 0.0}, "threshold_shift_V": 1.097, "largest_force_left_eV_per_angstrom": 0.772, "dopants": {"B": {"effective_coordination_number": 3.27, "oxygen_bond_angstrom": 1.404, "share_of_its_oxygens_on_Si": 0.17, "share_of_its_oxygens_on_Hf": 0.72}, "Ba": {"effective_coordination_number": 5.4, "oxygen_bond_angstrom": 2.735, "share_of_its_oxygens_on_Si": 0.45, "share_of_its_oxygens_on_Hf": 0.36}}, "Si_O_Si_bridges": 45, "oxygens_on_one_Si": 6, "O_O_bonds": 0}, "structure_from_the_learned_potentials": {"cell_angstrom": [10.5, 10.5, 29.0], "elements": "O O O Si O O Si Si O O O O O O Si O O Si Si O O O Si O O Si Si Si Si O O O Si Si O O O O O O O O O Si O Si O O O O O O Si Si Si O Si O Si O Si O O Si O Si Si O O O O O O O Hf Hf O O O Hf O O O Hf O Hf Hf O O O O Hf O Hf O O Hf O Hf O Hf O O Hf O Hf O O O O O O Hf O O O O Hf Hf Hf O O O O O Hf O Hf O O O Hf Hf Hf O O Hf O Hf O O O O O B B O O O Ba O O B B O O O O B O B Ba O", "tags": "0101010001001100011110011111000000101000011100110011001110000000111100112121111221111222211111112111122221221222211122112221111212112112212211211111111111111111111", "positions_angstrom": [[1.491, 1.993, 8.788], [2.233, 4.083, 10.377], [9.067, 2.102, 5.282], [5.14, 9.178, 11.536], [9.126, 8.83, 7.44], [1.843, 4.022, 13.124], [10.117, 4.784, 8.164], [3.852, 3.66, 6.451], [1.049, 8.034, 7.507], [5.173, 8.604, 10.019], [8.272, 7.332, 5.44], [5.706, 0.946, 8.009], [7.437, 2.195, 9.648], [0.369, 10.072, 9.065], [5.2, 6.271, 7.066], [8.322, 10.027, 5.245], [3.523, 3.583, 8.011], [0.775, 0.937, 9.825], [1.953, 4.885, 11.76], [8.675, 3.531, 11.614], [9.266, 9.285, 11.929], [2.605, 4.09, 5.539], [10.39, 8.672, 8.442], [1.849, 0.652, 11.033], [0.69, 5.899, 11.585], [8.493, 2.136, 10.894], [7.904, 9.99, 11.443], [8.075, 4.851, 12.296], [1.323, 4.971, 5.913], [8.034, 4.657, 5.636], [4.728, 7.453, 6.06], [4.507, 6.543, 8.513], [7.152, 0.854, 8.76], [3.943, 8.838, 6.356], [2.747, 7.776, 10.226], [4.949, 4.838, 6.361], [10.012, 4.863, 9.714], [9.481, 3.463, 7.46], [6.614, 1.457, 5.563], [8.233, 0.871, 7.541], [0.058, 4.29, 5.174], [7.543, 10.129, 9.806], [3.387, 2.253, 12.609], [3.972, 7.933, 9.171], [1.112, 4.947, 7.542], [1.286, 8.006, 5.894], [9.949, 1.639, 10.387], [3.807, 2.047, 10.038], [4.82, 10.1, 5.929], [6.773, 6.34, 7.327], [8.593, 6.165, 11.414], [10.122, 7.587, 9.671], [9.26, 3.594, 5.843], [5.319, 1.043, 6.419], [2.737, 2.976, 9.267], [4.227, 8.17, 12.437], [3.348, 1.253, 11.373], [9.29, 6.03, 7.524], [9.034, 8.709, 5.815], [0.013, 8.662, 5.166], [8.076, 6.075, 6.443], [2.578, 8.879, 5.505], [1.52, 6.485, 5.416], [8.101, 0.973, 5.918], [6.639, 9.204, 12.111], [2.773, 7.606, 11.861], [9.969, 6.248, 10.575], [1.547, 8.274, 12.599], [3.565, 8.89, 7.935], [4.25, 2.17, 6.023], [4.446, 0.11, 11.597], [7.938, 1.036, 11.953], [6.866, 5.435, 23.128], [5.828, 9.162, 17.903], [4.154, 5.672, 23.228], [4.623, 9.086, 19.578], [1.496, 1.926, 14.118], [2.375, 1.155, 16.956], [0.759, 10.227, 14.536], [4.271, 1.769, 23.267], [8.178, 0.32, 23.27], [4.578, 1.969, 17.866], [0.12, 5.657, 18.007], [9.311, 9.082, 19.38], [10.301, 6.854, 14.377], [6.936, 7.362, 22.441], [1.372, 3.628, 21.658], [5.232, 7.385, 23.661], [10.452, 3.552, 23.247], [8.433, 0.208, 18.437], [2.841, 3.816, 20.146], [10.33, 8.824, 13.576], [6.892, 7.745, 15.844], [1.518, 10.387, 18.235], [8.256, 1.369, 20.93], [4.832, 6.017, 16.974], [9.528, 9.142, 23.063], [5.189, 7.12, 19.366], [4.157, 5.334, 19.508], [7.951, 6.991, 13.98], [9.319, 1.92, 19.253], [7.994, 8.12, 23.834], [8.281, 6.245, 21.297], [9.144, 5.172, 22.821], [5.661, 2.018, 21.834], [2.742, 2.54, 18.548], [2.685, 2.178, 22.186], [4.864, 5.459, 21.413], [0.227, 10.439, 19.881], [2.3, 5.084, 22.664], [2.949, 0.061, 23.427], [8.453, 9.076, 21.352], [6.356, 3.94, 21.679], [3.446, 3.173, 14.823], [3.265, 9.413, 21.144], [2.535, 6.516, 19.942], [10.227, 6.832, 23.307], [4.144, 8.999, 22.897], [6.458, 7.209, 17.668], [6.38, 0.831, 17.884], [4.601, 3.719, 23.742], [5.462, 0.08, 23.387], [7.989, 3.359, 22.726], [8.7, 9.061, 14.856], [0.045, 7.43, 19.988], [9.185, 5.812, 19.399], [8.532, 3.861, 19.816], [9.355, 1.864, 22.604], [7.536, 5.197, 18.137], [0.176, 0.414, 23.215], [2.846, 8.912, 18.45], [4.051, 1.486, 15.75], [6.798, 0.179, 21.762], [1.398, 7.176, 18.325], [0.57, 2.319, 18.325], [2.847, 7.412, 23.123], [1.658, 0.282, 21.694], [7.49, 2.616, 18.202], [1.264, 6.889, 21.916], [5.769, 8.833, 21.494], [0.2, 2.08, 21.059], [0.043, 5.158, 21.183], [0.806, 8.858, 22.03], [2.545, 0.935, 19.719], [1.79, 0.601, 14.398], [7.323, 3.934, 18.838], [8.178, 7.549, 18.708], [6.062, 4.089, 19.657], [5.895, 0.836, 15.982], [5.14, 6.005, 13.99], [3.098, 6.005, 12.128], [5.799, 0.251, 19.843], [2.578, 2.811, 13.637], [3.513, 5.671, 17.0], [0.262, 8.819, 17.801], [3.1, 0.217, 14.58], [2.464, 6.443, 16.635], [6.536, 4.836, 12.553], [7.855, 8.05, 14.919], [3.232, 4.507, 17.741], [9.131, 6.281, 14.027], [0.671, 4.404, 15.499], [9.037, 4.946, 13.695]]}, "structure_after_r2SCAN": {"cell_angstrom": [10.5, 10.5, 29.0], "elements": "O O O Si O O Si Si O O O O O O Si O O Si Si O O O Si O O Si Si Si Si O O O Si Si O O O O O O O O O Si O Si O O O O O O Si Si Si O Si O Si O Si O O Si O Si Si O O O O O O O Hf Hf O O O Hf O O O Hf O Hf Hf O O O O Hf O Hf O O Hf O Hf O Hf O O Hf O Hf O O O O O O Hf O O O O Hf Hf Hf O O O O O Hf O Hf O O O Hf Hf Hf O O Hf O Hf O O O O O B B O O O Ba O O B B O O O O B O B Ba O", "tags": "0101010001001100011110011111000000101000011100110011001110000000111100112121111221111222211111112111122221221222211122112221111212112112212211211111111111111111111", "positions_angstrom": [[1.491, 1.993, 8.788], [2.178, 4.24, 10.202], [9.067, 2.102, 5.282], [5.073, 9.184, 11.564], [9.126, 8.83, 7.44], [1.433, 3.879, 12.734], [10.117, 4.784, 8.164], [3.852, 3.66, 6.451], [1.049, 8.034, 7.507], [5.12, 8.633, 10.042], [8.272, 7.332, 5.44], [5.706, 0.946, 8.009], [7.413, 2.198, 9.651], [0.34, 10.085, 9.082], [5.2, 6.271, 7.066], [8.322, 10.027, 5.245], [3.523, 3.583, 8.011], [0.73, 0.967, 9.822], [1.798, 4.955, 11.595], [8.527, 3.563, 11.676], [9.215, 9.257, 11.83], [2.605, 4.09, 5.539], [10.39, 8.672, 8.442], [1.778, 0.687, 11.053], [0.596, 6.033, 11.494], [8.454, 2.172, 10.906], [7.848, 9.999, 11.417], [7.856, 4.92, 12.235], [1.323, 4.971, 5.913], [8.034, 4.657, 5.636], [4.728, 7.453, 6.06], [4.507, 6.543, 8.513], [7.152, 0.854, 8.76], [3.943, 8.838, 6.356], [2.729, 7.731, 10.237], [4.949, 4.838, 6.361], [9.908, 4.863, 9.712], [9.481, 3.463, 7.46], [6.614, 1.457, 5.563], [8.233, 0.871, 7.541], [0.058, 4.29, 5.174], [7.498, 10.125, 9.793], [3.256, 2.218, 12.723], [3.954, 7.924, 9.174], [1.112, 4.947, 7.542], [1.286, 8.006, 5.894], [9.925, 1.722, 10.386], [3.74, 2.144, 10.143], [4.82, 10.1, 5.929], [6.773, 6.34, 7.327], [8.465, 6.209, 11.38], [10.033, 7.61, 9.64], [9.26, 3.594, 5.843], [5.319, 1.043, 6.419], [2.708, 3.015, 9.254], [4.184, 8.131, 12.445], [3.268, 1.273, 11.421], [9.29, 6.03, 7.524], [9.034, 8.709, 5.815], [0.013, 8.662, 5.166], [8.076, 6.075, 6.443], [2.578, 8.879, 5.505], [1.52, 6.485, 5.416], [8.101, 0.973, 5.918], [6.578, 9.253, 12.119], [2.718, 7.59, 11.878], [9.828, 6.282, 10.524], [1.516, 8.291, 12.634], [3.565, 8.89, 7.935], [4.25, 2.17, 6.023], [4.342, 0.107, 11.65], [7.934, 1.035, 11.944], [6.144, 6.769, 23.023], [5.131, 10.435, 17.743], [3.432, 7.006, 23.123], [3.916, 10.386, 19.461], [1.369, 2.071, 14.193], [1.65, 2.456, 16.847], [0.602, 10.348, 14.425], [3.548, 3.103, 23.162], [7.456, 1.654, 23.165], [3.897, 3.047, 17.746], [-0.593, 6.979, 17.996], [8.609, 10.371, 19.309], [9.972, 6.949, 14.246], [6.213, 8.696, 22.336], [0.65, 4.962, 21.554], [4.51, 8.719, 23.556], [9.73, 4.886, 23.142], [7.784, 1.534, 18.336], [2.136, 5.135, 19.998], [10.235, 8.879, 13.493], [6.472, 8.582, 15.713], [0.761, 11.724, 18.182], [7.539, 2.687, 20.83], [4.111, 7.2, 17.14], [8.806, 10.476, 22.958], [4.512, 8.457, 19.323], [3.46, 6.676, 19.362], [7.562, 7.045, 14.413], [8.617, 3.256, 19.172], [7.272, 9.454, 23.729], [7.559, 7.579, 21.192], [8.422, 6.506, 22.716], [4.939, 3.352, 21.729], [2.125, 3.808, 18.434], [1.962, 3.512, 22.081], [4.142, 6.793, 21.308], [-0.503, 11.765, 19.836], [1.578, 6.418, 22.56], [2.226, 1.395, 23.322], [7.731, 10.409, 21.248], [5.634, 5.274, 21.574], [3.049, 3.78, 14.532], [2.555, 10.744, 21.038], [1.825, 7.828, 19.821], [9.505, 8.166, 23.202], [3.421, 10.332, 22.792], [5.77, 8.498, 17.54], [5.796, 2.097, 17.824], [3.879, 5.053, 23.637], [4.74, 1.413, 23.282], [7.267, 4.693, 22.621], [8.525, 9.206, 14.61], [-0.682, 8.768, 19.923], [8.453, 7.128, 19.308], [7.771, 5.181, 19.766], [8.633, 3.198, 22.499], [6.792, 6.506, 18.072], [-0.546, 1.748, 23.11], [2.122, 10.289, 18.399], [3.475, 2.256, 15.757], [6.076, 1.513, 21.657], [0.668, 8.49, 18.217], [-0.15, 3.529, 18.175], [2.125, 8.746, 23.018], [0.935, 1.616, 21.589], [6.782, 3.942, 18.105], [0.542, 8.223, 21.811], [5.046, 10.167, 21.389], [-0.541, 3.447, 20.94], [-0.683, 6.484, 21.08], [0.084, 10.192, 21.925], [1.808, 2.274, 19.657], [1.608, 0.732, 14.566], [6.585, 5.25, 18.759], [7.453, 8.874, 18.618], [5.301, 5.368, 19.548], [5.414, 2.068, 15.911], [4.99, 5.893, 14.085], [2.952, 5.97, 12.192], [5.139, 1.527, 19.732], [2.306, 2.97, 13.459], [2.77, 6.917, 16.938], [-0.47, 10.157, 17.728], [2.808, 0.47, 15.174], [1.818, 7.809, 16.662], [6.3, 4.964, 12.373], [7.548, 8.371, 14.915], [2.461, 5.66, 17.477], [8.74, 6.413, 14.122], [0.278, 4.367, 15.203], [8.631, 5.08, 13.731]]}, "run_times": ["melt and quench of 2 cells with the learned potential PET-MAD, 64 runs (163 atoms): 2,264 to 5,945 s each on 4 vCPUs (AMD EPYC, Intel Xeon).", "r²SCAN relaxation, 128 runs (163 atoms): 100 to 1,123 s each on 16 vCPUs (AMD EPYC, Intel Xeon).", "HSE06 single point, 4 runs (163 atoms): 363 to 443 s each on 16 vCPUs (AMD EPYC)."]}